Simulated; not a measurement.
{"formula": "Ca2MgAs2", "space_group": "Cmc2_1", "property": "spin–orbit splittings at the band edges", "method": {"name": "r²SCAN with spin–orbit coupling", "program": "dft", "known_error": "In our tests on 11 semiconductors with no atom heavier than tellurium, r²SCAN's split-off energies were typically 5% under the measured ones (in Carrier and Wei, arXiv:cond-mat/0403409), while its gaps are usually too narrow, and its spin splittings have had only one test against measurement (Sakano et al., arXiv:1205.3005)."}, "notes": ["The bands, and so the gap, were made self-consistent with spin–orbit coupling, with no atom moved.", "Coordinates of k are in the reciprocal axes of the conventional cell.", "The remaining notes are on the crystal's structure and ground state.", "The gap in r²SCAN+rVV10 is typically 20 to 30% too narrow, by our tests."], "structure": {"cell": {"a": 4.284, "b": 16.198, "c": 7.205}, "sites": [["Ca", "4a", 0, 0.0345, 0], ["Ca", "4a", 0, 0.2013, 0.3364], ["Mg", "4a", 0, 0.4022, 0.157], ["As", "4a", 0, 0.1767, 0.7513], ["As", "4a", 0, 0.4383, 0.7918]], "relaxed_in": "r²SCAN+rVV10", "starting_structure": "a calculated one, made by putting other elements into a structure from the Materials Project or the Crystallography Open Database and relaxing it with the learned potential PET-OMat"}, "values": {"r²SCAN_gap_without_the_coupling_eV": 1.62, "r²SCAN_gap_with_the_coupling_eV": 1.54, "valence_top_at": "near k = (0.03, 0.08, 0)", "conduction_bottom_at": "zone-boundary point k = (0, 1, 0)", "valence_split_off_energy_eV": 0.23, "valence_spin_splitting_meV": 36, "valence_spin_splitting_coefficient_α_eV_Å": 0.41, "conduction_spin_splitting_meV": 0, "conduction_spin_splitting_coefficient_α_eV_Å": "under 0.05"}, "ground_state": {"method": "r²SCAN+rVV10", "program": "dft", "energy_above_hull_meV_per_atom": 0, "magnetic_order": "none"}, "notes_on_the_results": {"notes": ["Without the coupling, the valence edge at Γ has three levels within 85 meV. With it, the second pair of levels there lies 38 meV lower than the first, and the third 262 meV lower. That fits one threefold level which the crystal field has split, with a split-off energy of 234 meV, though the levels' orbitals weren't examined.", "Without the coupling, the conduction edge isn't a threefold level that lies clear of the other bands, so it gets no split-off energy.", "Spins at the valence edge: the band's two branches lie 36 meV apart. The edge lies 0.052 Å⁻¹ from Γ, where time reversal makes them meet, and 8.1 meV higher than the band there. Near Γ they part by 2αk, with a linear coefficient α of 0.41 eV Å along [0 1 0], 0.17 along [1 0 0], and next to nothing at right angles to both. The edge's offset is partly in a direction with less splitting, and parts the levels only as 0.037 Å⁻¹ would at the largest α. The spins keep mostly to one axis, along [1 0 0]. Their component along it makes up 98% of their squared length, with each direction of k weighted by its splitting squared. But the spin–orbit field that splits the branches keeps less to one axis than the spins do, since they follow it more fully along some axes than along others. The field's share, which is the largest α² over the sum of α² along α's three principal axes, is 85%, and counts as the overall share. Rashba's pattern makes up 36% of the spins' squared length, with the same weights.", "Spins at the conduction edge: the band's two branches lie within 1 meV of each other. Near the zone-boundary point k = (0, 1, 0) they have no splitting that is linear in k, or one with a coefficient under 0.05 eV Å. The fit gives about 0.010, which is too small to be resolved here."]}, "run_times": {"this_property": ["r²SCAN single point, 2 runs (10 atoms): 10 s (48 k-points) and 23 s (162 k-points) on 4 vCPUs (AMD EPYC).", "r²SCAN single point with band energies, 4 runs (10 atoms, 48 k-points): from 9 s (bands at 7 k-points) to 32 s (bands at 67 k-points) on 4 vCPUs (AMD EPYC), summing to 66 s.", "r²SCAN+SOC single point with band energies (10 atoms, 48 k-points, with a search for the band edges over many further k-points): 44 s on 16 vCPUs (AMD EPYC).", "Together these used 18 vCPU-minutes."]}}